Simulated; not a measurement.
{"formula": "Li4Pt2PbSn", "space_group": "P-4m2", "property": "band gap", "method": {"name": "HSE06, without phonons or spin–orbit coupling", "program": "dft", "known_error": "In our tests HSE06 closed several narrow gaps, of up to 0.3 eV, and an optical one of 0.75 eV. A zero can also be false where the real crystal has a lower symmetry."}, "values": {"band_gap_eV": 0.0, "band_gap_with_spin_orbit_eV": null}, "structure": {"cell": {"a": 4.491, "c": 6.443}, "sites": [["Li", "1a", 0, 0, 0], ["Li", "1c", 0.5, 0.5, 0.5], ["Li", "2g", 0, 0.5, 0.2582], ["Pt", "2g", 0, 0.5, 0.7354], ["Pb", "1b", 0.5, 0.5, 0], ["Sn", "1d", 0, 0, 0.5]], "relaxed_in": "r²SCAN", "starting_structure": "a calculated one from the Open Quantum Materials Database"}, "ground_state": {"method": "r²SCAN", "program": "dft", "energy_above_hull_meV_per_atom": 0, "band_gap_eV": 0.0, "band_gap_with_spin_orbit_eV": 0.0, "magnetic_order": "none"}, "notes_on_the_results": {"notes": ["HSE06 with spin–orbit coupling wasn't run, since so plain a metal would have no gap with it either."]}, "run_times": {"this_property": ["HSE06 single point with band energies (8 atoms, 108 k-points, bands at 2 k-points): 26 s on 16 vCPUs (Intel Xeon)."]}}